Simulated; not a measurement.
{"material": "P6/mmm TiB₂(0001) on P2₁2₁2 Pd₇Se₄(110)", "family": "joints between two conductors", "design": {"substrate": "Pd7Se4", "film": "TiB2", "fit": 1}, "method": "One abrupt interface between two stoichiometric slabs in vacuum, at 0 K, with the film strained to the substrate. Indices are on the axes of each space group's standard setting. Each crystal was relaxed beforehand in r²SCAN+rVV10 in VASP. The learned potential PET-MAD ranked its faces and endings, and with D3 chose the arrangement, and but for magnetic metals and some other magnets set the film's thinning and inner displacements and each slab's far face, which DFT holds as they are. r²SCAN+rVV10 in our DFT code (PAW, 480 eV, dipole correction) relaxed up to 6 Å on each side of the interface, and the same atoms of each slab alone, for up to three pairs of endings. The values are those of the pair with the highest work of separation less the cost of its two cuts, which is the potential's less what the bare slabs gain in DFT.", "check_against_measurements": {"summary": "The works were compared with published values for 30 pairs. The 6 pairs of solid elements, whose values rest on estimated surface energies, were 0.27 J/m² off (root mean square), but the 24 of a metal on a carbide, nitride or boride, mostly measured as liquid drops and then raised by 28% (the median by which the solid metals' calculated surface energies exceed their liquids' measured surface tensions), were 1.3 J/m² too high on average, and their differences hardly beat predicting none (1.15 against 1.26 J/m²). The work functions of 41 faces, nearly all of elements, were 0.31 eV off, and 0.11 eV too low on average. Works between other compounds, and the distance, are unchecked. About a fifth of the library was added after this comparison: most of its magnets, ordered alloys and semimetals, every crystal of over 24 atoms, and those with Pr, Nd or a noble gas.", "properties": {"work of separation": {"bar": "missed, with an error in a change of 1.18 J/m², against a bar of 0.45 and 1.44 for predicting no change", "least_change_taken_as_resolved": "1.45 J/m²"}, "contact potential": {"bar": "missed, with an error in a change of 0.41 eV, against a bar of 0.30 and 0.82 for predicting no change", "least_change_taken_as_resolved": "0.45 eV"}}}, "warnings": ["Nothing tests how far the two crystals would react in time, or whether this interface could be grown. Other faces, endings or oxygen contents can give very different values."], "caution": "Some of these results are doubtful; see the notes after them.", "substrate": {"formula": "Pd7Se4", "space_group": "P2_12_12", "lattice_lengths_A": [6.988, 10.298, 5.315], "face": "(110)", "cells_in_the_ending": 1, "outer_planes_before_relaxing": "Pd, Pd at 0.4 Å, PdSe at 0.9 Å, Pd₂Se₂ at 1.5 Å (the cut goes through a plane of Pd₂, and leaves it partly filled, with Pd)", "on_the_relaxed_bare_face": "each element's outermost atom lies at a depth of 0.0 Å for Se and 0.7 Å for Pd", "bare_work_function_eV": 5.32}, "film": {"formula": "TiB2", "space_group": "P6/mmm", "lattice_lengths_A": [3.026, 3.026, 3.219], "face": "(0001)", "cells_in_the_ending": 1, "outer_planes_before_relaxing": "Ti, B₂ at 1.6 Å", "on_the_relaxed_bare_face": "each element's outermost atom lies at a depth of 0.0 Å for Ti and 1.5 Å for B", "note": "The lattice lengths are the unstrained crystal's, and the bare levels the strained film's.", "bare_work_function_eV": 4.85}, "fit": "8 cells of TiB₂(0001) on 1 of Pd₇Se₄(110), with [1-100] along [001], in 66.1 Å² and 140 atoms; the film is strained by +2.8% and +1.4% in the plane and −0.2% along its normal", "values": {"work_of_separation_J_per_m2": 4.42, "shortest_distance_across_A": 2.53, "contact_potential_eV": -0.46}, "standard_errors": {"work_of_separation_J_per_m2": 0.11, "contact_potential_eV": 0.09, "shortest_distance_across_A": 0.01}, "definitions": {"work_of_separation_J_per_m2": "The energy to part the interface into two relaxed slabs, with the film still strained.", "shortest_distance_across_A": "The shortest distance between an atom of the substrate and one of the film.", "contact_potential_eV": "The film's work function less the substrate's, on the bare faces that join.", "standard_errors": "Rough allowances for tied endings, a field in a slab, charge in r²SCAN's bands or a semimetal's gap on the k-mesh. They aren't statistical, and leave out the method's own error."}, "search": ["the learned potential PET-MAD, with D3's dispersion, relaxed 48 placings of 6 pairs of endings, and has a work of separation of 4.78 J/m² for this one", "Pd₇Se₄ ends, before relaxing and in one cell of its face, in Pd, Pd at 0.4 Å, PdSe at 0.9 Å, Pd₂Se₂ at 1.5 Å (the cut goes through a plane of Pd₂, and leaves it partly filled, with Pd)", "TiB₂ ends, before relaxing and in one cell of its face, in Ti, B₂ at 1.6 Å"], "other_endings": ["in the same DFT with Pd₇Se₄ ending in Pd₂, Pd at 0.6 Å, Pd₂Se₃ at 1.3 Å, Se at 1.7 Å, which ranks 0.02 J/m² behind: contact potential −0.29 eV and work of separation 4.20 J/m², with a bare work function of 5.14 eV for Pd₇Se₄ and Ti–Pd nearest across (its joined cell's furthest atom, of Pd, moved 1.31 Å; less sure, for a rearranged joined cell and a rearranged bare slab)", "in the same DFT with Pd₇Se₄ ending in Pd, Pd at 0.5 Å, Pd₂Se₃ at 1.3 Å, Se at 1.6 Å (the cut goes through a plane of Pd₂, and leaves it partly filled, with Pd), which ranks 0.22 J/m² behind: contact potential −0.30 eV and work of separation 4.23 J/m², with a bare work function of 5.15 eV for Pd₇Se₄ and Ti–Pd nearest across (its joined cell's furthest atom, of Pd, moved 1.59 Å; less sure, for a rearranged joined cell and a rearranged bare slab)", "another pair of endings ties with the first, in this ranking or in the potential's alone, so its values could have come first"], "bonding": "shortest distance across 2.53 Å (Ti–Se, the film's atom first); contacts within 1.17 times their covalent radii and 0.7 Å of both atoms' shortest: Ti–Se 18.1 per nm² at 2.53–2.92 Å, Ti–Pd 18.1 per nm² at 2.61–3.18 Å", "structure": {"cell_A": [[5.315, 0.0, 0.0], [0.0, 12.445, 0.0], [0.0, 0.0, 38.4]], "symbols": "Pd Pd Se Pd Pd Se Se Se Pd Pd Pd Pd Pd Se Pd Se Se Pd Se Pd Pd Pd Pd Pd Se Pd Pd Se Se Se Pd Pd Pd Pd Pd Se Pd Se Se Pd Se Pd Pd Pd B B Ti B B Ti B B Ti B B Ti B B Ti B B Ti B B Ti B B Ti B B Ti B B Ti B B Ti B B Ti B B Ti B B Ti B B Ti B B Ti B B Ti B B Ti B B Ti B B Ti B B Ti B B Ti B B Ti B B Ti B B Ti B B Ti B B Ti B B Ti B B Ti B B Ti B B Ti B B Ti", "substrate_atoms": 44, "positions_from_the_learned_potential_A": [[1.18, 9.79, 7.64], [2.68, 11.95, 8.11], [4.43, 5.32, 8.21], [4.36, 7.76, 8.62], [1.06, 1.61, 8.71], [1.89, 7.73, 8.63], [3.66, 1.73, 8.48], [4.39, 10.35, 8.64], [2.76, 3.93, 9.36], [0.82, 5.82, 9.86], [0.76, 11.49, 9.99], [2.7, 9.45, 10.31], [4.48, 1.21, 10.8], [1.01, 2.88, 10.84], [4.47, 4.26, 11.47], [2.65, 12.11, 11.42], [2.68, 5.88, 11.45], [4.48, 7.51, 11.46], [0.98, 8.98, 12.02], [4.49, 10.65, 12.07], [2.66, 2.35, 12.55], [0.86, 0.3, 12.92], [0.79, 5.85, 12.99], [2.62, 7.87, 13.43], [4.37, 1.42, 14.1], [4.38, 3.91, 14.39], [0.87, 10.24, 14.31], [1.66, 3.85, 14.33], [3.52, 10.37, 14.3], [4.33, 6.5, 14.55], [2.66, 0.09, 15.2], [0.74, 1.99, 15.81], [0.8, 7.69, 15.65], [2.59, 5.49, 15.96], [3.44, 8.64, 15.93], [0.72, 11.63, 16.43], [4.35, 0.55, 17.54], [2.08, 8.17, 17.89], [2.32, 2.06, 17.77], [4.26, 3.6, 17.54], [0.92, 5.06, 17.77], [4.37, 6.73, 17.69], [2.72, 10.81, 17.65], [5.18, 9.62, 17.73], [3.27, 3.55, 30.76], [2.38, 5.1, 30.76], [1.49, 3.55, 29.3], [3.27, 3.55, 27.68], [2.38, 5.1, 27.68], [1.5, 3.55, 26.08], [3.27, 3.55, 24.47], [2.38, 5.1, 24.47], [1.5, 3.54, 22.87], [3.26, 3.54, 21.27], [2.37, 5.1, 21.27], [1.49, 3.55, 19.74], [3.27, 6.66, 30.76], [2.38, 8.21, 30.76], [1.49, 6.66, 29.3], [3.27, 6.66, 27.68], [2.38, 8.22, 27.68], [1.5, 6.66, 26.08], [3.27, 6.66, 24.47], [2.38, 8.22, 24.47], [1.49, 6.65, 22.88], [3.26, 6.66, 21.28], [2.37, 8.22, 21.32], [1.46, 6.64, 19.78], [0.61, 5.1, 30.76], [5.03, 6.66, 30.76], [4.15, 5.1, 29.3], [0.61, 5.1, 27.68], [5.04, 6.66, 27.68], [4.15, 5.1, 26.08], [0.61, 5.1, 24.47], [5.04, 6.66, 24.47], [4.15, 5.1, 22.88], [0.6, 5.1, 21.29], [5.02, 6.66, 21.29], [4.17, 5.1, 19.77], [3.27, 9.77, 30.76], [2.38, 11.32, 30.76], [1.49, 9.77, 29.3], [3.27, 9.77, 27.68], [2.38, 11.33, 27.68], [1.5, 9.77, 26.08], [3.27, 9.77, 24.47], [2.38, 11.33, 24.47], [1.49, 9.78, 22.89], [3.27, 9.78, 21.29], [2.39, 11.34, 21.29], [1.5, 9.79, 19.82], [0.61, 8.22, 30.76], [5.03, 9.77, 30.76], [4.15, 8.21, 29.3], [0.61, 8.22, 27.68], [5.04, 9.77, 27.68], [4.15, 8.22, 26.08], [0.61, 8.22, 24.47], [5.04, 9.77, 24.47], [4.15, 8.21, 22.89], [0.6, 8.22, 21.28], [5.03, 9.78, 21.31], [4.11, 8.25, 19.78], [3.27, 0.44, 30.76], [2.38, 1.99, 30.76], [1.49, 0.44, 29.3], [3.27, 0.44, 27.68], [2.38, 1.99, 27.68], [1.5, 0.44, 26.08], [3.27, 0.44, 24.47], [2.38, 1.99, 24.47], [1.5, 0.44, 22.87], [3.27, 0.44, 21.25], [2.38, 1.98, 21.28], [1.5, 0.41, 19.67], [0.61, 11.33, 30.76], [5.03, 0.43, 30.76], [4.15, 11.32, 29.3], [0.61, 11.33, 27.68], [5.04, 0.44, 27.68], [4.15, 11.33, 26.08], [0.61, 11.33, 24.47], [5.04, 0.44, 24.47], [4.16, 11.34, 22.89], [0.61, 11.34, 21.28], [5.05, 0.44, 21.28], [4.19, 11.32, 19.75], [0.61, 1.99, 30.76], [5.03, 3.55, 30.76], [4.15, 1.99, 29.3], [0.61, 1.99, 27.68], [5.04, 3.55, 27.68], [4.15, 1.99, 26.08], [0.61, 1.99, 24.47], [5.04, 3.55, 24.47], [4.16, 1.99, 22.87], [0.62, 1.98, 21.25], [5.04, 3.55, 21.28], [4.16, 1.99, 19.77]], "relaxed_positions_A": [[1.18, 9.79, 7.64], [2.68, 11.95, 8.11], [4.43, 5.32, 8.21], [4.36, 7.76, 8.62], [1.06, 1.61, 8.71], [1.89, 7.73, 8.63], [3.66, 1.73, 8.48], [4.39, 10.35, 8.64], [2.76, 3.93, 9.36], [0.82, 5.82, 9.86], [0.76, 11.49, 9.99], [2.7, 9.45, 10.31], [4.48, 1.21, 10.8], [1.01, 2.88, 10.84], [4.47, 4.26, 11.47], [2.65, 12.11, 11.42], [2.68, 5.88, 11.45], [4.48, 7.51, 11.46], [0.98, 8.98, 12.02], [4.49, 10.65, 12.07], [2.66, 2.35, 12.55], [0.86, 0.3, 12.92], [0.79, 5.85, 12.99], [2.62, 7.85, 13.35], [4.32, 1.32, 14.21], [4.38, 3.87, 14.32], [0.84, 10.2, 14.34], [1.65, 3.84, 14.31], [3.43, 10.42, 14.31], [4.34, 6.48, 14.55], [2.47, -0.0, 15.26], [0.67, 2.06, 15.85], [0.95, 7.64, 15.55], [2.63, 5.45, 15.95], [3.58, 8.57, 15.78], [0.76, 11.67, 17.62], [4.18, 0.71, 17.54], [2.33, 8.18, 17.88], [2.26, 2.21, 17.76], [4.28, 3.68, 17.59], [0.96, 5.14, 17.78], [4.43, 6.75, 17.69], [3.02, 10.65, 17.58], [5.37, 9.35, 17.65], [3.27, 3.65, 30.78], [2.39, 5.2, 30.77], [1.5, 3.65, 29.32], [3.27, 3.65, 27.69], [2.39, 5.21, 27.69], [1.5, 3.65, 26.1], [3.28, 3.65, 24.49], [2.39, 5.21, 24.49], [1.5, 3.65, 22.89], [3.27, 3.65, 21.29], [2.38, 5.2, 21.28], [1.48, 3.64, 19.76], [3.27, 6.76, 30.78], [2.39, 8.31, 30.77], [1.5, 6.76, 29.32], [3.27, 6.76, 27.69], [2.39, 8.32, 27.69], [1.5, 6.76, 26.1], [3.28, 6.76, 24.49], [2.39, 8.32, 24.49], [1.5, 6.76, 22.9], [3.26, 6.76, 21.3], [2.39, 8.32, 21.32], [1.45, 6.76, 19.78], [0.62, 5.2, 30.78], [5.04, 6.76, 30.77], [4.16, 5.2, 29.32], [0.62, 5.21, 27.69], [5.05, 6.76, 27.69], [4.16, 5.21, 26.1], [0.62, 5.21, 24.49], [5.05, 6.76, 24.49], [4.16, 5.2, 22.9], [0.61, 5.2, 21.31], [5.04, 6.76, 21.31], [4.19, 5.2, 19.8], [3.27, 9.87, 30.78], [2.39, 11.43, 30.77], [1.5, 9.87, 29.32], [3.27, 9.87, 27.69], [2.39, 11.43, 27.69], [1.5, 9.87, 26.1], [3.28, 9.87, 24.49], [2.39, 11.43, 24.49], [1.51, 9.88, 22.9], [3.28, 9.88, 21.3], [2.4, 11.44, 21.28], [1.51, 9.88, 19.81], [0.62, 8.32, 30.78], [5.04, 9.87, 30.77], [4.16, 8.31, 29.32], [0.62, 8.32, 27.69], [5.05, 9.87, 27.69], [4.16, 8.32, 26.1], [0.62, 8.32, 24.49], [5.05, 9.87, 24.49], [4.16, 8.32, 22.9], [0.62, 8.32, 21.3], [5.05, 9.88, 21.31], [4.14, 8.34, 19.82], [3.27, 0.54, 30.78], [2.39, 2.09, 30.77], [1.5, 0.54, 29.32], [3.27, 0.54, 27.69], [2.39, 2.09, 27.69], [1.5, 0.54, 26.1], [3.28, 0.54, 24.49], [2.39, 2.09, 24.49], [1.51, 0.54, 22.88], [3.28, 0.54, 21.28], [2.39, 2.09, 21.3], [1.53, 0.53, 19.72], [0.62, 11.43, 30.78], [5.04, 0.54, 30.77], [4.16, 11.43, 29.32], [0.62, 11.43, 27.69], [5.05, 0.54, 27.69], [4.16, 11.43, 26.1], [0.62, 11.43, 24.49], [5.05, 0.54, 24.49], [4.17, 11.43, 22.9], [0.63, 11.43, 21.3], [5.06, 0.54, 21.28], [4.21, 11.41, 19.76], [0.62, 2.09, 30.78], [5.04, 3.65, 30.77], [4.16, 2.09, 29.32], [0.62, 2.09, 27.69], [5.05, 3.65, 27.69], [4.16, 2.09, 26.1], [0.62, 2.09, 24.49], [5.05, 3.65, 24.49], [4.16, 2.09, 22.89], [0.62, 2.09, 21.27], [5.04, 3.65, 21.3], [4.15, 2.1, 19.79]], "largest_force_eV_per_A": 0.027}, "notes_on_the_results": {"warnings": ["The joined cell has rearranged, moving an atom of Pd in Pd₇Se₄ by 1.6 Å, and another search could end elsewhere.", "Alone, the slab of Pd₇Se₄ has rearranged, moving an atom of Pd by 1.6 Å, much as in the joined cell. Its bare levels are that slab's, and the work is measured against it."]}, "run_times": ["structure search with the learned potential PET-MAD and D3 (140 atoms): 320 s on 16 vCPUs (AMD EPYC).", "r²SCAN+rVV10 relaxation of a slab in our DFT code, 7 runs (44 to 140 atoms): 99 to 1,036 s each on 16 vCPUs (AMD EPYC, Intel Xeon).", "r²SCAN+rVV10 single point of a slab in our DFT code, 7 runs (44 to 140 atoms): 130 to 941 s each on 16 vCPUs (Intel Xeon)."]}